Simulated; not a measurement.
{"formula": "BiBeF5", "space_group": "C2/c", "property": "effective masses", "method": {"name": "r²SCAN without spin–orbit coupling or phonons, as the bare bands' conductivity masses, averaged over each edge's carriers at 300 K", "program": "The DFT code and BoltzTraP2 26.3.1", "known_error": "Without spin–orbit coupling, masses in compounds of Tl, Pb, Bi, Po or At can be far off, and in our tests on two lead chalcogenides were about four times the measured ones or more."}, "notes": ["A carrier's mass is the harmonic mean over directions.", "The distance to the next band is the least at one k-point, among the states within 0.1 eV of the edge.", "Spin–orbit coupling on its heavy atoms can change the masses markedly.", "Coordinates of k are in the reciprocal axes of the conventional cell.", "The remaining notes are on the crystal's structure and ground state.", "Without spin–orbit coupling, the gap in r²SCAN of a compound of Pb, Bi or Po can be far wider than the real one, as it is in PbTe and Bi₂Te₃.", "With spin–orbit coupling a gap in r²SCAN is usually too narrow, so it needn't be nearer the real one than the gap without."], "structure": {"cell": {"a": 8.34, "b": 7.389, "c": 8.183, "beta": 117.33}, "sites": [["Bi", "4c", 0.25, 0.25, 0], ["Be", "4e", 0, 0.1551, 0.25], ["F", "4e", 0, 0.6573, 0.25], ["F", "8f", 0.1044, 0.2738, 0.1752], ["F", "8f", 0.1358, 0.0331, 0.4091]], "relaxed_in": "r²SCAN", "starting_structure": "a calculated one from the Alexandria database"}, "values": {"electron_mass_mₑ": 0.82, "electron_masses_by_direction_mₑ": {"along [101]": 0.3, "along b": 4.0, "along [10−1]": 9.6}, "electron_density_of_states_mass_mₑ": 2.8, "effective_density_of_conduction_states_at_300_K_per_cm3": 1.2e+20, "conduction_bottom_at": "zone-boundary point k = (0.5, 0.5, −0.5)", "distance_to_the_next_conduction_band_eV": 0.86, "hole_mass_mₑ": 0.93, "hole_masses_by_direction_mₑ": {"at 3° from [101]": 0.42, "at 2° from [10−1]": 1.2, "along b": 43}, "hole_density_of_states_mass_mₑ": 2.5, "effective_density_of_valence_states_at_300_K_per_cm3": 9.7e+19, "valence_top_at": "Γ", "distance_to_the_next_valence_band_eV": 1.25}, "ground_state": {"method": "r²SCAN", "program": "dft", "energy_above_hull_meV_per_atom": 83, "magnetic_order": "none"}, "run_times": {"this_property": ["r²SCAN single point with band energies, 5 runs (14 atoms, 45 k-points): from 3 s (bands at 72 k-points) to 23 s (bands at 266 k-points) on 16 vCPUs, summing to 70 s.", "BoltzTraP2, band interpolation and Boltzmann transport (14 atoms, 2 bands, 586 irreducible k-points): 5 s on 4 vCPUs (AMD EPYC).", "Together these used 19 vCPU-minutes."]}}